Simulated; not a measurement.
{"formula": "Mg3BeAl8O16", "space_group": "P6_3mc", "property": "electric field gradients and quadrupole couplings", "method": {"name": "r²SCAN", "program": "dft", "known_error": "In our tests on 74 crystals, 83 quadrupole couplings of various elements lay typically 10% from the measured ones, and within 25% four times in five, though small ones can be far off."}, "notes": ["The gradients are for atoms at rest. Vzz is the tensor's principal value of largest size. A coupling is the size of eQVzz/h, for the isotope's tabulated quadrupole moment Q (Stone, IAEA, INDC(NDS)-0833, 2021). A site's number counts its element's sites in the structure's order.", "The remaining notes are on the crystal's structure and ground state.", "The gap in r²SCAN is typically 20 to 30% too narrow, by our tests."], "values": {"sites": {"Mg1": {"Vzz_1e21_V_per_m2": 0.192, "asymmetry": 0.0, "isotope": "25Mg", "quadrupole_coupling_size_MHz": 0.926, "highest_NQR_line_MHz": 0.278}, "Mg2": {"Vzz_1e21_V_per_m2": 0.08, "asymmetry": 0.0, "isotope": "25Mg", "quadrupole_coupling_size_MHz": 0.387, "highest_NQR_line_MHz": 0.116}, "Mg3": {"Vzz_1e21_V_per_m2": 0.41, "asymmetry": 0.0, "isotope": "25Mg", "quadrupole_coupling_size_MHz": 1.97, "highest_NQR_line_MHz": 0.592}, "Be": {"Vzz_1e21_V_per_m2": -0.32, "asymmetry": 0.0, "isotope": "9Be", "quadrupole_coupling_size_MHz": 0.405, "highest_NQR_line_MHz": 0.202}, "Al1": {"Vzz_1e21_V_per_m2": 0.07, "asymmetry": 0.0, "Vzz_axis": "along c", "isotope": "27Al", "quadrupole_coupling_size_MHz": 0.247, "highest_NQR_line_MHz": 0.074}, "Al2": {"Vzz_1e21_V_per_m2": -0.98, "asymmetry": 0.0, "Vzz_axis": "along c", "isotope": "27Al", "quadrupole_coupling_size_MHz": 3.46, "highest_NQR_line_MHz": 1.04}, "Al3": {"Vzz_1e21_V_per_m2": -0.93, "asymmetry": 0.62, "Vzz_axis": "at 44° to its shortest bond (to O)", "isotope": "27Al", "quadrupole_coupling_size_MHz": 3.3, "highest_NQR_line_MHz": 0.929}, "Al4": {"Vzz_1e21_V_per_m2": -1.03, "asymmetry": 0.41, "Vzz_axis": "at 23° to its shortest bond (to O)", "isotope": "27Al", "quadrupole_coupling_size_MHz": 3.65, "highest_NQR_line_MHz": 1.06}, "O1": {"Vzz_1e21_V_per_m2": -1.3, "asymmetry": 0.0, "isotope": "17O", "quadrupole_coupling_size_MHz": 0.806, "highest_NQR_line_MHz": 0.242}, "O2": {"Vzz_1e21_V_per_m2": -2.07, "asymmetry": 0.0, "isotope": "17O", "quadrupole_coupling_size_MHz": 1.28, "highest_NQR_line_MHz": 0.384}, "O3": {"Vzz_1e21_V_per_m2": 0.84, "asymmetry": 0.0, "isotope": "17O", "quadrupole_coupling_size_MHz": 0.518, "highest_NQR_line_MHz": 0.155}, "O4": {"Vzz_1e21_V_per_m2": -0.93, "asymmetry": 0.0, "isotope": "17O", "quadrupole_coupling_size_MHz": 0.575, "highest_NQR_line_MHz": 0.173}, "O5": {"Vzz_1e21_V_per_m2": -2.06, "asymmetry": 0.38, "isotope": "17O", "quadrupole_coupling_size_MHz": 1.27, "highest_NQR_line_MHz": 0.372}, "O6": {"Vzz_1e21_V_per_m2": 3.11, "asymmetry": 0.34, "isotope": "17O", "quadrupole_coupling_size_MHz": 1.93, "highest_NQR_line_MHz": 0.566}, "O7": {"Vzz_1e21_V_per_m2": -1.95, "asymmetry": 0.05, "isotope": "17O", "quadrupole_coupling_size_MHz": 1.21, "highest_NQR_line_MHz": 0.362}, "O8": {"Vzz_1e21_V_per_m2": -1.51, "asymmetry": 0.34, "isotope": "17O", "quadrupole_coupling_size_MHz": 0.935, "highest_NQR_line_MHz": 0.274}}}, "structure": {"cell": {"a": 5.662, "c": 18.38}, "sites": [["Mg", "2a", 0, 0, 0], ["Mg", "2b", "1/3", "2/3", 0.0625], ["Mg", "2b", "1/3", "2/3", 0.2504], ["Be", "2b", "1/3", "2/3", 0.7996], ["Al", "2a", 0, 0, 0.2899], ["Al", "2b", "1/3", "2/3", 0.5331], ["Al", "6c", 0.165, 0.835, 0.6597], ["Al", "6c", 0.4981, 0.5019, 0.405], ["O", "2a", 0, 0, 0.1052], ["O", "2b", "1/3", "2/3", 0.354], ["O", "2b", "1/3", "2/3", 0.7145], ["O", "2b", "1/3", "2/3", 0.9558], ["O", "6c", 0.1477, 0.8523, 0.219], ["O", "6c", 0.1786, 0.8214, 0.8432], ["O", "6c", 0.1848, 0.8152, 0.466], ["O", "6c", 0.4823, 0.5177, 0.6]], "relaxed_in": "r²SCAN", "starting_structure": "a calculated one from the Materials Project"}, "ground_state": {"method": "r²SCAN", "program": "dft", "energy_above_hull_meV_per_atom": 24, "magnetic_order": "none"}, "notes_on_the_results": {"notes": ["By Löwdin's projections, Al2's p orbital along the axis of Vzz holds 0.42 electrons, and the two across it 0.44 each on average; Al3's p orbital along the axis of Vzz holds 0.43 electrons, and the two across it 0.43 each on average; Al4's p orbital along the axis of Vzz holds 0.42 electrons, and the two across it 0.42 each on average. These counts move charge from anions to cations, so they compare only between sites with like neighbours, and to about 0.03 electron. In our tests an imbalance of under 0.2 electron followed the gradient poorly.", "The remaining notes are on the crystal's structure and ground state.", "The crystal lies 24 meV per atom above another structure of this formula, a measured one (COD 9009303) in space group P6_3mc too but with its atoms arranged differently."]}, "run_times": {"this_property": ["r²SCAN single point with electric field gradients (56 atoms, 98 k-points): 20 s on 16 vCPUs (Intel Xeon).", "r²SCAN single point (56 atoms, 98 k-points): 25 s on 16 vCPUs (AMD EPYC).", "Together these used 12 vCPU-minutes."]}}